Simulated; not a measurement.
{"formula": "MnFe", "space_group": "Pmma", "property": "phonon-limited electrical resistivity", "method": {"name": "An attempt at harmonic phonons and their coupling to the electrons by linear response in r²SCAN, without spin–orbit coupling, and then at the Boltzmann equation, whose result our own script scales to the converged plasma energy", "program": "dft", "known_error": "In our tests it gave 0.35 to 1.6 times the measured resistivities of 37 compounds, and typically 0.85 times."}, "notes": ["Its metals are perfectly ordered here, and a real alloy of them may not be. The resistivity is the ordered model's. Scattering by disorder is left out, and can far outweigh the phonons', so the disordered alloy's may be many times higher.", "The DFT code relaxed the crystal again in r²SCAN, where its volume is 24.4% smaller and its atoms move by up to 0.18 Å. Linear response gave its harmonic phonons and their coupling to the electrons, on a mesh that stands for a supercell 12 Å wide. The electrons' smearing of 0.4 eV, with which the phonons were calculated, can hide a weak charge-density wave. For the sums over the Fermi surface, the phonons and their coupling were interpolated onto a much denser mesh.", "Spin fluctuations are left out, and if they are strong here they would add to the resistivity.", "The remaining notes are on the crystal's structure and ground state.", "r²SCAN puts the magnetic metals Cr, Fe and Co too low in energy beside many of their compounds, so one that has been made can seem unstable, most of all where that element is among its competing phases.", "r²SCAN can give a metal moments that are too large, or that the real one lacks, and can choose the wrong order.", "r²SCAN's large moments on Mn made several metals' volumes over 5% too large in our tests."], "caution": "Some of these results are doubtful; see the notes after them.", "values": {"resistivity_300K_microohm_cm": null}, "structure": {"cell": {"a": 4.283, "b": 2.666, "c": 4.68}, "sites": [["Mn", "2e", 0.25, 0, 0.1474], ["Fe", "2f", 0.25, 0.5, 0.6319]], "relaxed_in": "r²SCAN", "starting_structure": "a calculated one from the Open Quantum Materials Database"}, "ground_state": {"method": "r²SCAN", "program": "dft", "energy_above_hull_meV_per_atom": 138, "magnetic_order": "antiferromagnetic"}, "notes_on_the_results": {"notes": ["No value is given. The ground state has moments, which a run in PBEsol didn't keep, and this calculation is of the crystal without them.", "The run's numbers follow all the same. They may be far off.", "By the Boltzmann equation, phonons give a perfect crystal 17.8 μΩ cm at 300 K, as the inverse of its mean conductivity. It is 13.1 along a, 19.1 along b and 25.1 along c.", "Carriers, in r²SCAN: a plasma energy of 6.25 eV, 1.19 states per eV per atom at the Fermi level, and a root mean square speed of 0.36 × 10⁶ m/s. The plasma energy is a root mean square over directions. It is 7.49 along a, 5.90 along b and 5.12 along c. The density of states is averaged over much less than 0.1 eV, and a mean over that range differs from it.", "Scattering: λ = 0.62, and λ_tr = 0.66 with each collision counted by how much it turns the current. Half of λ_tr comes from phonons under 28.4 meV. The lifetime, by Drude's formula, is 7.04 fs.", "In μΩ cm, the resistivity is 1207 λ_tr over the square of the plasma energy in eV, times 0.90 for how fully 300 K excites the phonons, and times 0.97 for the rest: the current favours the states that scatter least, and the bands change within kT of the Fermi level. With only the temperature and the phonons' excitation changed, as in Ziman's formula, it rises by 0.402% per K at 300 K, and falls to 1.42 μΩ cm at 77 K, where that formula errs high. Half of the resistivity at 77 K comes from phonons under 24.9 meV.", "The mean free path, weighted by the current, is 3.32 nm. A square wire 8 nm wide along a, the best of three directions at right angles, would have 16.2 μΩ cm, if its walls scatter every electron diffusely. Wires in other directions may differ: in our two tests on cubic metals, they gave up to 7% more in NiAl, and about twice as much in ReO₃.", "By Drude's formula, the resistivity is scaled from the plasma energy on the Fermi surface's mesh to the converged one. The mean free path isn't scaled, and its change with the mesh isn't given. With an eighth of the points on the mesh for the Fermi surface, the resistivity comes out within 1%, and the wire's differs by under 1%. The full mesh's density of states is within 3% of the converged one. The phonons' own mesh wasn't refined. The phonons were calculated directly at none of the wavevectors that would double the primitive cell, so an instability there could be missed.", "The remaining notes are on the crystal's structure and ground state.", "Another structure of this formula, one from the Materials Project in space group P4/mmm, lies 23 meV per atom below the crystal.", "Against the structure on which the magnetic orders were first compared, the lowest one's relaxation strains the crystal by up to 2.9% and shifts atoms by up to 0.12 Å."]}, "run_times": {"this_property": ["r²SCAN single point (4 atoms, 168 k-points): 5 s on 4 vCPUs (Intel Xeon).", "r²SCAN relaxation, 2 runs (4 atoms): 10 s (924 k-points, 4 steps) and 16 s (672 k-points, 8 steps) on 4 vCPUs (Intel Xeon).", "r²SCAN relaxation (4 atoms, 5,016 k-points, 4 steps): 16 s on 16 vCPUs (AMD EPYC).", "r²SCAN DFPT electron–phonon coupling with its ground state, Boltzmann resistivity and Eliashberg equations (4 atoms, 1,215 k-points, 45-point q-mesh, 23,040-point fine k- and q-mesh): 18 min on 60 vCPUs (AMD EPYC).", "Together these used 18 vCPU-hours."]}}